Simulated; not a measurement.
{"formula": "TlPbCo2Cl8", "space_group": "R-3", "property": "magnetic ordering temperature, exchange couplings and magnons", "method": {"name": "r²SCAN linear response, with a classical Monte Carlo", "program": "The DFT code and UppASD 6.0.2"}, "notes": ["These values belong to the calculated collinear order, which may well not be the real one, and another order would have others.", "The spins are turned slightly, with all the electrons free to relax, and the energy is mapped on E = −Σ J e·e over pairs of unit vectors, so a positive J favours parallel spins.", "The response leaves out the U with which the crystal was relaxed.", "The Curie–Weiss temperature is much rougher than an ordering temperature, and can have the wrong sign where couplings compete.", "A coupling's neighbours are the number of such pairs that an atom of its first site has, on average.", "An element's sites are numbered as they come in the structure.", "The values leave out spin–orbit coupling.", "The remaining notes are on the crystal's structure and ground state.", "r²SCAN+U+rVV10 can choose the wrong magnetic order, or give one to a crystal that really has none."], "caution": "Some of these results are doubtful; see the notes after them.", "values": {"curie_temperature_K": 57, "mean_field_temperature_K": 71, "curie_weiss_temperature_K": 71, "model_keeps_the_order": true, "magnon_bandwidth_meV": 15, "spin_wave_stiffness_meV_Å2": 67, "exchange_stiffness_pJ_per_m": 0.6, "mean_spins_with_what_they_induce_μB": {"Co": 3.5}, "chief_couplings": [{"pair": "Co–Co", "distance_Å": 5.63, "neighbours": 3, "J_meV": 1.26}, {"pair": "Co–Co", "distance_Å": 5.95, "neighbours": 3, "J_meV": 2.32}, {"pair": "Co–Co", "distance_Å": 6.38, "neighbours": 6, "J_meV": 0.89}, {"pair": "Co–Co", "distance_Å": 8.72, "neighbours": 3, "J_meV": 0.81}, {"pair": "Co–Co", "distance_Å": 10.64, "neighbours": 3, "J_meV": 0.08}, {"pair": "Co–Co", "distance_Å": 10.64, "neighbours": 3, "J_meV": -0.01}, {"pair": "Co–Co", "distance_Å": 10.81, "neighbours": 3, "J_meV": -0.19}, {"pair": "Co–Co", "distance_Å": 10.81, "neighbours": 3, "J_meV": -0.01}]}, "structure": {"cell": {"a": 6.38, "c": 26.786}, "sites": [["Tl", "3a", 0, 0, 0], ["Pb", "3b", 0, 0, 0.5], ["Co", "6c", 0, 0, 0.2538], ["Cl", "6c", 0, 0, 0.3358], ["Cl", "18f", -0.017, 0.3496, 0.4403]], "relaxed_in": "r²SCAN+U+rVV10 (U = 2.3 eV on Co)", "starting_structure": "a calculated one from the Alexandria database"}, "ground_state": {"method": "r²SCAN+U+rVV10", "program": "dft", "energy_above_hull_meV_per_atom": 130, "magnetic_order": "ferromagnetic", "kind_of_order_is_decided_in_this_method": false}, "notes_on_the_results": {"notes": ["An oxide or a halide without a gap is often a false metal, whose couplings can be far from the real crystal's.", "In this calculation it is a metal. The moments on Cl1 (0.23 μB) and Cl2 (0.17 μB) count as induced, and not as spins. Induced moments are by Hirshfeld's partitioning.", "All of one atom's couplings add up to: Co +18.3 meV. The model fades them out between 12 and 24 Å, and each sum is of the faded ones, though the chief couplings are given whole.", "In the model this order is stable against every small turn, so no spiral, canting or other order lies lower.", "The magnons are from linear spin-wave theory without anisotropy. Their stiffness is the geometric mean of three principal values that run from 56 to 73 meV Å². The higher magnons would be broadened by the electrons' spin flips.", "The response is on a k-mesh of 320 points, with a smearing of 0.1 eV.", "A metal's distant couplings converge slowly. In our test on 142 metals of up to 16 atoms, by the force theorem, a k-mesh 1.5 times as fine, with the couplings faded out by 36 Å, changed the mean-field temperature by a median 1%. It changed those stiffnesses and magnon speeds that we would give as values by a median 3%, and one in ten by over 14%, and it reversed the order's stability against small turns in 9 of the metals.", "The remaining notes are on the crystal's structure and ground state.", "The magnetic order is undecided, since the lowest states are too close to rank with confidence.", "The ground state's Fermi level lies about 0.3 eV below a gap of about 2.7 eV, with 1 hole between them for every 12 atoms.", "The crystal comes out as a metal with its U, which suits insulators: a U favours moments, and an order of charges or orbitals that would open a gap can be missed."]}, "run_times": {"this_property": ["r²SCAN single point (12 atoms, 49 k-points, spin-polarised, light settings): 23 s on 4 vCPUs (Intel Xeon).", "r²SCAN single point with exchange couplings (12 atoms, 320 k-points, spin-polarised): 11 min on 8 vCPUs (Intel Xeon).", "UppASD, classical Heisenberg Monte Carlo temperature scan with the model's ground state and spin waves (2 spins and 362 couplings per cell, supercells of some thousands of spins): 1.8 min on 2 vCPUs (AMD EPYC).", "Together these used 92 vCPU-minutes."]}}